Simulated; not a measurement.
{"defect": "a dangling bond on N, backed by two Si", "passivant": "H", "place": "1.8 Å into the amorphous Si₃N₄ from interface 2, the N face, (000-1), of Al₀.₂₅Ga₀.₇₅N under Si₃N₄", "stack": "Si₃N₄ on the polar faces of Al₀.₂₅Ga₀.₇₅N", "series": ["one dangling bond's passivants (at H184, a dangling bond on N, backed by two Si) in a stack of Si₃N₄ on the polar faces of Al₀.₂₅Ga₀.₇₅N, by the passivant", "H on the dangling bonds in a stack of Si₃N₄ on the polar faces of Al₀.₂₅Ga₀.₇₅N", "H, at the dangling bond that H184 leaves in a stack of Si₃N₄ on the polar faces of Al₀.₂₅Ga₀.₇₅N, and in stacks of the same bonding, by the channel's share of Al"], "model": "The clean cell has 292 atoms and is 11.5 × 11.5 Å in the plane. It repeats 12 Å of Al₀.₂₅Ga₀.₇₅N and 11 Å of amorphous Si₃N₄, with no vacuum. In the plane the Al₀.₂₅Ga₀.₇₅N has r²SCAN's lattice constant of GaN (a = 3.184 Å). About a quarter of each plane's cations are Al, at random, but its band edges are an ordered alloy's. The film is one small network of about 3.0 g/cm³, which stands in for the glass. 10% of its atoms are H, which its band edges and permittivity leave out. Interface 1 has ten Ga–N and three Al–N bonds to the film. Interface 2 has seven N–Si bonds to the film, with three threefold N atoms left unbonded to it. Both faces' bonding was chosen by counting electrons, to fill every bond and to offset the crystal's polarisation. In r²SCAN the highest filled level, which lies mostly on N in the film, is 0.5 eV over the channel's valence edge. The cell has one twofold N atom, five fourfold N atoms and one fivefold Si atom. The cell has the bonds of a model of Si₃N₄ on the polar faces of GaN. That is one of 48 networks that were annealed by switching bonds under a model of springs, with 21 H atoms on chosen sorts of site. The learned potential PET-MAD relaxed the lowest, and r²SCAN chose among eight for a low energy, a clean gap, a small field in the channel and a usual density. The cell was aged until 47 anneals and pushes with PET-MAD proposed nothing that r²SCAN put 0.01 eV lower. r²SCAN then relaxed its atoms and its period. A real interface has many local structures, and this is only one.", "method": "Plane-wave PAW DFT in our DFT code, with waves that fade out about a cutoff of 510 eV and end at 561, the one k-point (¼, ¼, ¼) and 0.01 eV of Gaussian smearing. The meta-GGA r²SCAN and the screened hybrid HSE06 each relaxed all the atoms, at a fixed lattice. The learned potential PET-MAD, which knows no charge, relaxed 11 starts of the bare defect and 14 with the passivant, and proposed their forms. Rough neutral single points, and then the relaxed states' orbitals, suggested which charges could be stable with the Fermi level between about 0.0 and 5.0 eV on HSE06's scale below. No charge past ±4 was tried, nor past ±2 in a cell that differs from the clean one only by an O atom or an added H. r²SCAN relaxed the likeliest forms, and any that were built by rule, with the charge +3, +2, +1, 0 or −1 when bare and +2 or 0 with the passivant. In each charge that the passivated one held, it also relaxed any new form among the lowest two that another learned potential found from those forms and 32 or more distortions. A state of the lone interstitial had counted only by a dangling bond that the defect had made further out, so its charge and those beside it then had two more rounds of the search from distortions. HSE06 relaxed the lowest of them, and further starts. Each charge's lowest state was then solved again with a free spin and a search for lower electronic states. A charge counts only if it stays at the defect, and its periodic images are removed by this study's own solution of Komsa and Pasquarello's model for layered dielectrics. The single points are only of the charges that HSE06 holds. So small a cell can't show a shallow level. A layer's band edges are calculated apart, in the same functional on a k-mesh, and lined up by the potential at its inner atoms. They are the bulk material's, and lack a thin layer's confinement, though a monolayer's are those of the lone sheet. A crystal's have r²SCAN's shift from spin–orbit coupling, which nothing else has, and a glass's lie in the tails of its bands. No energy has vibrations or temperature.", "known_errors": "Against 10 measured activation energies of H₂'s reaction with dangling bonds and of the H's loss, with zero-point terms, HSE06 was 0.35 eV off on average (16% of their size). That missed our marks, but beat predicting no change between like cases. The others' mean misses were: HISS 0.36 eV (17%), r²SCAN 0.39 eV (18%). At the Si and Ge of a channel, its barriers counted from H₂ in the gas were on average 0.33 eV too low (21%), and its energies to free an H atom 0.48 eV too high (18%). Some of the measured barriers count from H₂ dissolved in the oxide, which could move that first error by 0.1 eV (6%) either way. Those are all in Si, SiGe, SiC or SiO₂, and no other material's, passivant's or step's energy was checked. r²SCAN's anharmonic X–H stretches were on average 2.6% from 12 measured ones, some of them on free surfaces. That failed our check, as it did no better between like cases than predicting no change. Against 10 measured levels of dangling bonds at Si and SiC under SiO₂, HSE06 was 0.58 eV off on average (28% of the gap). That failed our check, as it did no better between like cases than predicting no change. On Si its +1/0 levels were on average 0.31 eV too low (28%), and its 0/−1 levels 0.13 eV too high (12%). On SiC those of a C adatom over a second-layer C, which may not be the measured centre, were 2.01 eV too high (62%). On the hollow site, which was tried afterwards, its +1/0 level was 0.43 eV too low (13%), and its 0/−1 level 0.92 eV too high (28%). Against 46 measured levels of main-group defects in bulk crystals, placed in the middle of such stacks' channels, HSE06 gave a value for 43, and was 0.13 eV off on average (7% of the gap). That missed our marks, but beat predicting no change between like cases. Against 24 measured levels of transition metals placed likewise, HSE06 was 0.18 eV off on average (13% of the gap). That passed our check. Against 9 measured levels in insulators, which are less surely assigned, HSE06 gave a value for 7, and was 0.54 eV off on average (8% of the insulator's calculated gap), mostly too low. That missed our marks, but beat predicting no change between like cases. Against 36 measured valence offsets at insulators, HSE06 was 0.73 eV off on average (36% of their size), mostly too low. That missed our marks, but beat predicting no change between like cases. HSE06's isotropic hyperfine couplings were a median of 22% from 9 measured ones. That missed our marks, but beat predicting no change between like cases. This stack's HSE06 barrier for holes from Al₀.₂₅Ga₀.₇₅N into amorphous Si₃N₄, at its (0001) face, is 0.83 eV (19% of the latter layer's calculated gap) under one laboratory's measurement. This stack's HSE06 barrier for electrons from Al₀.₂₅Ga₀.₇₅N into amorphous Si₃N₄, at its (0001) face, is 0.70 eV (94%) over one laboratory's measurement. At the nitride's K centre (a dangling bond on Si with three N behind it), HSE06 had the neutral's spin on that Si, as measured, at 6 of 6 sites, and the measured negative U at 2 of 6 sites (with no value at 1). The mean of its two levels was 1.22 eV too low (27% of the gap). This is no independent check. A 4×4 k-mesh moved r²SCAN's formation energies of seven defects by up to 0.03 eV (about 1%) in a stack on Si that is 12 Å wide, and a Si vacancy's by 0.18 eV (about 5%) in one of 11 Å. The search for forms had one round unless the method says two, and it can miss a lower one, above all in a glass. After one round, a harder search put some charge over 0.1 eV lower in r²SCAN in 18 of 70 random defects, by 0.55 eV on average (19% of those formation energies) and up to 1.3. After two, a third round did so in 8 of 50 others, by 0.47 eV on average (23% of those formation energies) and up to 1.0. A state with fewer than two unpaired electrons had our DFT code's light search for lower electronic states, and its standard one lowered none of 180 such states. In 139 defects, VASP's r²SCAN levels on the same structures differed by 0.02 eV on average (0.8% of the first layer's HSE06 gap). In 73 cases drawn at random, a wider search from another seed found a passivated form over 0.1 eV lower in r²SCAN for 21, by up to 3.44 eV (74% of its binding energy). In 69 cases, VASP's r²SCAN binding energy on the same structures differed by 0.03 eV on average (0.5%).", "notes": ["The passivated site is the clean stack's own, which was built round this H.", "In each charge the search preferred forms in which the passivant stays as a cap on that atom. One with other bonds can be lower.", "The lone interstitial: In HSE06's charge +1 it brings the new bond N245–H293. In HSE06's charge −1 it brings the new bonds H164–N175 and Si224–H293. In HSE06's charge 0 the defect's rebonding has left Si196 short of a bond, about 7 Å away and 0.7 Å into the amorphous Si₃N₄ from interface 2, the N face, (000-1), of Al₀.₂₅Ga₀.₇₅N under Si₃N₄. In HSE06's charge 0 the defect's rebonding has left Si224 short of a bond, about 4 Å away and 2.4 Å into the amorphous Si₃N₄ from interface 2, the N face, (000-1), of Al₀.₂₅Ga₀.₇₅N under Si₃N₄. In charge 0 an unpaired electron is centred there. A carrier on such an atom counts as staying at the defect, but the place given and the model of the images don't follow it there. In HSE06's charge −1 one of the stack's own H atoms has left its bond (N6–H164), which makes another defect. Its energy and levels include that reaction.", "In HSE06 the valence band of amorphous Si₃N₄ reaches into the gap of Al₀.₂₅Ga₀.₇₅N, to 0.57 eV, so a level or a Fermi level under that lies in that band.", "Bare: A level within about 1 eV of an edge of amorphous Si₃N₄ may be that of a carrier which the glass traps by itself, beside the defect.", "With the passivant: Other charges were tried only in r²SCAN, which gave none that HSE06 took up. This cell can't show a shallow level.", "The interstitial H that some binding energies count from isn't at the named place in every charge. In HSE06 its charge −1 lies 3.3 Å into the amorphous Si₃N₄."], "conventions": "Edges, levels and orbitals count from each functional's own valence edge of Al₀.₂₅Ga₀.₇₅N, where that layer comes nearest to the bare defect, though a lone interstitial inside that layer counts from the edge at its own place. A built-in field makes that edge vary with depth, which moves any energy that changes the charge. A binding energy is what it takes to remove the passivant, and a reaction energy is negative where passivation gives energy off. An energy at an edge or at mid-gap has the Fermi level there in Al₀.₂₅Ga₀.₇₅N, and each defect in its lowest held charge. Atoms keep their numbers in the clean stack, added ones follow those, and z runs across the layers. Each near atom is at its periodic image nearest the defect, so a bond may cross the cell's edge. An IAO charge is an atom's charge in our DFT code's intrinsic atomic orbitals.", "band_edges_eV": {"HSE06": {"Al₀.₂₅Ga₀.₇₅N": {"valence": 0.0, "conduction": 3.72}, "amorphous Si₃N₄": {"valence": 0.57, "conduction": 5.01}}, "HISS": {"Al₀.₂₅Ga₀.₇₅N": {"valence": 0.0, "conduction": 4.6}, "amorphous Si₃N₄": {"valence": 0.52, "conduction": 5.79}}, "TASK": {"Al₀.₂₅Ga₀.₇₅N": {"valence": 0.0, "conduction": 3.68}, "amorphous Si₃N₄": {"valence": 0.65, "conduction": 5.16}}, "r²SCAN": {"Al₀.₂₅Ga₀.₇₅N": {"valence": 0.0, "conduction": 2.9}, "amorphous Si₃N₄": {"valence": 0.64, "conduction": 4.19}}, "G₀W₀ from HSE06, in the bulk crystal, on HSE06's scale, with no like correction to the defect's levels": {"known_error": "G₀W₀'s edges aren't shown to be better than the hybrids'. It has no vertex terms or vibrations, its gap of Si is 1.41 eV, or 26% over the 1.12 measured at room temperature, and a start from r²SCAN made seven crystals' gaps 6 to 15% narrower.", "Al₀.₂₅Ga₀.₇₅N": {"valence": -0.83, "conduction": 3.66}}}, "binding_energy_eV": {"against a free H atom": {"with both in charge 0": {"HSE06": 4.75, "HISS": 4.78, "r²SCAN": 4.66}, "at the valence edge": {"HSE06": 4.75, "HISS": 4.78, "r²SCAN": 4.66}, "at mid-gap": {"HSE06": 4.51, "HISS": 4.57, "r²SCAN": 4.34}, "at the conduction edge": {"HSE06": 2.65, "HISS": 2.27, "r²SCAN": 2.89}}, "against interstitial H, as found at one place 5.7 Å into the amorphous Si₃N₄": {"at the valence edge, where HSE06 gives that the charge +1": {"HSE06": 0.16, "r²SCAN": 0.57}, "at mid-gap, where HSE06 gives that the charge +1": {"HSE06": 1.79, "r²SCAN": 1.71}, "at the conduction edge, where HSE06 gives that the charge −1": {"HSE06": -0.34, "r²SCAN": 0.08}}}, "reaction_energy_at_mid-gap_eV": {"exchanging atoms with H₂ molecules": {"HSE06": -2.25, "HISS": -2.31, "r²SCAN": -2.01}}, "effect on the gap of Al₀.₂₅Ga₀.₇₅N": {"bare, it has a deep level in the gap; with the passivant, it is neutral across the gap": ["HSE06", "HISS", "r²SCAN"]}, "lowest_held_charges_as_the_Fermi_level_rises_through_that_gap": {"bare": {"HSE06": ["0", "−1"], "HISS": ["0", "−1"], "TASK": ["0", "−1"], "r²SCAN": ["0", "−1"]}, "passivated": {"HSE06": ["0"], "HISS": ["0"], "r²SCAN": ["0"]}}, "charge_transition_levels_eV": {"bare": {"0/−1": {"HSE06": 1.63, "HISS": 2.09, "TASK": 1.2, "r²SCAN": 1.14}}, "passivated": "No deep level was found."}, "agreement_of_the_functionals": {"spread_of_the_binding_energy_at_mid-gap": "0.23 eV, or 5% of HSE06's binding energy", "all_give_the_reaction_with_the_elements_one_sign": true, "all_give_one_effect_on_the_gap": true}, "bare_at_mid-gap_in_HSE06": [{"charge": "−1", "net_spin_moment_mu_B": 0, "atoms": [{"atom": "N183", "bonds_angstrom": {"Si221": 1.646, "Si204": 1.68}, "bond_angles_degrees": [164.8], "iao_charge": -1.13, "iao_charge_in_the_clean_stack": -1.0}], "largest_move_of_a_host_atom_angstrom": {"within 5 Å": 0.34, "beyond": 0.06}, "localised_orbitals": [{"eV": 1.02, "spin": "both", "filling": 1.0, "share_on_the_near_atoms": 0.71, "largest_shares": {"N183": 0.37, "N173": 0.11}}, {"eV": 1.19, "spin": "both", "filling": 1.0, "share_on_the_near_atoms": 0.74, "largest_shares": {"N183": 0.37, "N173": 0.18, "N263": 0.07, "N7": 0.07}}], "included_correction_for_periodic_images_eV": 0.12}], "passivated_in_HSE06": [{"charge": "0", "net_spin_moment_mu_B": 0, "atoms": [{"atom": "N183", "bonds_angstrom": {"H184": 1.025, "Si221": 1.775, "Si204": 1.803}, "bond_angles_degrees": [104.0, 106.2, 146.7], "iao_charge": -1.0, "iao_charge_in_the_clean_stack": -1.0}, {"atom": "H184", "bonds_angstrom": {"N183": 1.025}, "iao_charge": 0.32, "iao_charge_in_the_clean_stack": 0.32}], "distances_across_the_defect_angstrom": {"N183–H184": 1.02}, "largest_move_of_a_host_atom_angstrom": {"within 5 Å": 0.0, "beyond": 0.0}, "included_correction_for_periodic_images_eV": 0.0, "near_atoms_angstrom": {"N183": [0.4, -0.27, -0.16], "H184": [-0.4, 0.27, 0.16], "Si221": [1.84, 0.7, 0.2], "Si204": [-0.27, -1.93, -0.41], "H161": [-0.53, -1.91, 1.62], "N263": [-2.0, -1.87, 0.07], "N9": [1.93, 0.44, 2.08], "N7": [-1.28, 1.22, 2.4], "N237": [-0.89, -2.26, -2.01], "N235": [-1.58, 1.94, -1.96], "N14": [-0.36, -1.81, 2.61], "N251": [3.02, 0.39, -1.18], "N244": [2.14, 2.48, 0.2], "N173": [0.67, -3.28, 0.0], "Ga25": [0.47, 1.74, 2.85], "N282": [1.44, -1.34, -2.83], "Al30": [1.42, -1.26, 2.92], "Ga19": [-1.73, -0.48, 3.03], "Si226": [2.39, 0.14, -2.9]}}], "hydrogen's_vibrations_in_r²SCAN": {"charge": "0", "stretches_with_only_that_bond's_atoms_moving_per_cm": [{"bond": "N183–H184", "length_angstrom": 1.027, "with_H": {"harmonic": 3340, "anharmonic_fundamental": 3178}, "with_D": {"harmonic": 2441, "anharmonic_fundamental": 2354}}], "harmonic_modes_of_its_H_with_all_other_atoms_held_per_cm": [443, 1239, 3235], "their_zero_point_energy_eV": {"H": 0.305, "D": 0.216}}, "charges_tried_and_not_held_with_the_passivant": {"r²SCAN": {"+2": "a hole lay in the stack's own filled states, wholly or in part"}}, "run_times": ["r²SCAN relaxation in our DFT code, 33 runs (291 to 293 atoms): 58 to 1,111 s each on 16 vCPUs (AMD EPYC, AMD EPYC 9755, Intel Xeon, Intel Xeon 6975P-C).", "search of the defect's forms with the learned potential PET-MAD, 4 runs (291 to 293 atoms): 231 to 636 s each on 16 vCPUs (AMD EPYC, Intel Xeon).", "r²SCAN single point with a search for lower states in our DFT code, 7 runs (291 to 293 atoms): 137 to 356 s each on 16 vCPUs (AMD EPYC, Intel Xeon, Intel Xeon 6975P-C).", "r²SCAN rough single points on the proposed forms in our DFT code, 6 runs (291 to 293 atoms): 94 to 374 s each on 16 vCPUs (AMD EPYC, Intel Xeon).", "HSE06 relaxation in our DFT code, 6 runs (291 to 293 atoms): 342 to 1,708 s each on 16 vCPUs (AMD EPYC, AMD EPYC 9755, Intel Xeon, Intel Xeon 6975P-C).", "HSE06 single point with a search for lower states in our DFT code (292 atoms): 37 s on one H200.", "HSE06 relaxation in our DFT code, 2 runs (291 to 293 atoms): 829 to 917 s each on 32 vCPUs (AMD EPYC, Intel Xeon).", "HSE06 single point with a search for lower states in our DFT code, 7 runs (291 to 293 atoms): 617 to 8,861 s each on 32 vCPUs (AMD EPYC, AMD EPYC 9755, Intel Xeon).", "HISS single point with a search for lower states in our DFT code, 3 runs (291 to 292 atoms): 672 to 2,569 s each on 32 vCPUs (AMD EPYC, Intel Xeon).", "HISS single point with a search for lower states in our DFT code (292 atoms): 59 s on one H200.", "TASK single point with a search for lower states in our DFT code, 3 runs (291 to 292 atoms): 134 to 254 s each on 16 vCPUs (AMD EPYC).", "relaxations with a learned potential, and not DFT, 11 runs (292 to 293 atoms): 7 to 20 s each on one shared H100.", "r²SCAN displacements of hydrogen in our DFT code (292 atoms): 1,999 s on 16 vCPUs (Intel Xeon).", "r²SCAN relaxation in our DFT code, 10 runs (292 to 293 atoms): 12 to 26 s each on one H100.", "r²SCAN single point with a search for lower states in our DFT code, 3 runs (293 atoms): 14 to 20 s each on one H100.", "HSE06 relaxation in our DFT code, 3 runs (293 atoms): 18 to 31 s each on one H100.", "HSE06 single point with a search for lower states in our DFT code (293 atoms): 40 s on one H100."]}